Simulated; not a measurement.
{"formula": "La3PbC", "space_group": "Pm-3m", "property": "electron–phonon coupling and superconductivity", "method": {"name": "Harmonic phonons and their coupling to the electrons by linear response in r²SCAN, without spin–orbit coupling, and then the isotropic Eliashberg equations, with an assumed μ* of 0.13, the conventional value (arXiv:cond-mat/9604124), which we take at the phonons' root mean square energy", "program": "dft", "known_error": "In our tests on 39 superconductors it gave 0.3 to 5.5 times the measured transition temperature, and typically 1.3 times, on 20 its λ was typically 1.5 times the value inferred from experiment, and a few metals that hardly superconduct, or don't, got transitions of up to 12 K."}, "notes": ["The mesh of phonons stands for a supercell 16 Å wide. The electrons' smearing of 0.4 eV, with which the phonons were calculated, can hide a weak charge-density wave. For the sums over the Fermi surface, the phonons and their coupling were interpolated onto a much denser mesh.", "Spin–orbit coupling is left out, which may matter with Pb.", "Our own script gets the gap at 0 K, which is Δ and not 2Δ, from the isotropic transition by Mitrović's fit, the coherence length from that gap, and the penetration depth from λ and the plasma energy, as means over directions for a crystal without defects."], "caution": "Some of these results are doubtful; see the notes after them.", "values": {"electron_phonon_coupling_lambda": 0.73, "lambda_by_the_element_that_moves": {"La": 0.39, "Pb": 0.12, "C": 0.22}, "three_lowest_branches_share_of_lambda_percent": 23, "most_strongly_coupled_share_of_the_zone_that_gives_half_of_lambda_percent": 33, "superconducting_temperature_K": 3.6, "superconducting_temperature_at_other_mu_star_K": {"0.10": 4.8, "0.16": 2.6}, "superconducting_temperature_anisotropic_K": 4.6, "superconducting_temperature_by_mcmillans_formula_K": 4.2, "superconducting_temperature_by_allen_and_dynes_formula_K": 4.3, "superconducting_gap_meV": 0.56, "gap_spread_percent": 94, "london_penetration_depth_nm": 88, "coherence_length_nm": 95, "sommerfeld_coefficient_with_phonon_enhancement_mJ_per_K2_per_mol_of_formula_units": 10, "states_of_both_spins_at_fermi_level_per_eV_per_atom": 0.49, "plasma_energy_eV": 2.9, "root_mean_square_fermi_speed_1e6_m_per_s": 0.44, "coupling_weighted_logarithmic_mean_phonon_energy_meV": 12, "coupling_weighted_root_mean_square_phonon_energy_meV": 19, "lambda_times_mean_square_phonon_energy_meV2": 270, "phonon_energy_below_which_half_of_lambda_lies_meV": 9.6, "highest_phonon_energy_meV": 49}, "structure": {"cell": {"a": 5.24}, "sites": [["La", "3c", 0, 0.5, 0.5], ["Pb", "1a", 0, 0, 0], ["C", "1b", 0.5, 0.5, 0.5]], "relaxed_in": "r²SCAN", "starting_structure": "a calculated one from the Materials Project"}, "ground_state": {"method": "r²SCAN", "program": "dft", "energy_above_hull_meV_per_atom": 0, "magnetic_order": "none"}, "notes_on_the_results": {"notes": ["The anisotropic transition temperature is from equations that let the gap vary over the Fermi surface, and follow the density of states away from the Fermi level. At a quarter of that temperature, the middle 90% of the states at the Fermi level have gaps of 0.37 to 0.98 meV, a spread of 94% of their mean.", "With an eighth of the points on the mesh for the Fermi surface, λ comes out 5% lower, and the transition 0.5 K lower. The full mesh's density of states is within 3% of the converged one. The phonons' own mesh wasn't refined. The phonons were calculated directly at none of the wavevectors that would double the primitive cell, so an instability there could be missed."]}, "run_times": {"this_property": ["r²SCAN single point, 2 runs (5 atoms): 5 s (54 k-points) and 8 s (686 k-points) on 4 vCPUs (AMD EPYC).", "r²SCAN relaxation (5 atoms, 256 k-points, 2 steps): 7 s on 4 vCPUs (AMD EPYC).", "r²SCAN DFPT electron–phonon coupling with its ground state, Boltzmann resistivity and Eliashberg equations (5 atoms, 6×6×6 k-mesh, 3×3×3 q-mesh, 16×16×16 fine k- and q-mesh): 3.2 min on 16 vCPUs (AMD EPYC).", "Together these used 53 vCPU-minutes."]}}